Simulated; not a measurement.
{"formula": "LaBi", "space_group": "Fm-3m", "property": "core-level binding energy in X-ray photoemission", "of": {"line": "La 3d5/2"}, "method": {"name": "HSE06 without the valence electrons' spin–orbit coupling, with a core electron lifted to the Fermi level on one atom in a supercell of 32 atoms, and the valence electrons relaxed (ΔSCF)", "program": "dft", "known_error": "In our tests without moments, this calculation in HSE06 put 15 measured lines of elements past Ti too low by 0.4 to 2.8 eV, so only differences between one element's crystals should be set against measurements."}, "notes": ["A real line of La is often split, since a hole can change the filling of the f shell or couple to it, and this gives only one energy for it.", "The energies are the calculation's own, with no measured line to set their scale. In the supercell, the DFT code's search for a lower state of the electrons was off. Satellites, vibrations and surfaces are left out."], "values": {"binding_energy_from_the_fermi_level_eV": 826.76, "counted_from": "the Fermi level"}, "structure": {"cell": {"a": 6.626}, "sites": [["La", "4a", 0, 0, 0], ["Bi", "4b", 0.5, 0.5, 0.5]], "relaxed_in": "r²SCAN+rVV10", "starting_structure": "a calculated one from the Materials Project"}, "ground_state": {"method": "r²SCAN+rVV10", "program": "dft", "energy_above_hull_meV_per_atom": 0, "magnetic_order": "none"}, "notes_on_the_results": {"notes": ["The same calculation in plain r²SCAN gives 829.29 eV. Part of that difference is the core's own, and alike in all of the element's crystals.", "The remaining notes are on the crystal's structure and ground state.", "Spin–orbit coupling takes the ground state's density of states at the Fermi level from 0.08 to 0.16 per eV per atom."]}, "run_times": {"this_property": ["HSE06 single point (2 atoms, 432 k-points): 20 s on 16 vCPUs (AMD EPYC).", "HSE06 ΔSCF core-level binding energy from a ground state and a spin-polarised core-hole run (32 atoms, 3×3×3 k-mesh): 17 min on 32 vCPUs (AMD EPYC).", "r²SCAN+rVV10 single point (2 atoms, 432 k-points): 2 s on 4 vCPUs (AMD EPYC).", "r²SCAN single point (2 atoms, 432 k-points): 2 s on 4 vCPUs (AMD EPYC).", "r²SCAN ΔSCF core-level binding energy from a ground state and a spin-polarised core-hole run (32 atoms, 3×3×3 k-mesh): 2.9 min on 16 vCPUs (AMD EPYC).", "Together these used 9.7 vCPU-hours."]}}